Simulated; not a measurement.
{"formula": "Ba2CuGaS4", "space_group": "P2_1/m", "property": "electric field gradients and quadrupole couplings", "method": {"name": "r²SCAN", "program": "dft", "known_error": "In our tests on 74 crystals, 83 quadrupole couplings of various elements lay typically 10% from the measured ones, and within 25% four times in five, though small ones can be far off."}, "notes": ["The gradients are for atoms at rest. Vzz is the tensor's principal value of largest size. A coupling is the size of eQVzz/h, for the isotope's tabulated quadrupole moment Q (Stone, IAEA, INDC(NDS)-0833, 2021). A site's number counts its element's sites in the structure's order.", "The remaining notes are on the crystal's structure and ground state.", "r²SCAN puts Cu's and Ag's filled d levels too high, so such a compound's gap is typically 0.6 to 1.1 eV too narrow, and can close."], "values": {"sites": {"Ba1": {"Vzz_1e21_V_per_m2": -2.47, "asymmetry": 0.06, "isotope": "137Ba", "quadrupole_coupling_size_MHz": 14.1, "highest_NQR_line_MHz": 7.06}, "Ba2": {"Vzz_1e21_V_per_m2": -2.53, "asymmetry": 0.58, "isotope": "137Ba", "quadrupole_coupling_size_MHz": 14.4, "highest_NQR_line_MHz": 7.61}, "Cu": {"Vzz_1e21_V_per_m2": -3.4, "asymmetry": 0.11, "Vzz_axis": "along c", "isotope": "63Cu", "quadrupole_coupling_size_MHz": 18.1, "highest_NQR_line_MHz": 9.06}, "Ga": {"Vzz_1e21_V_per_m2": -0.119, "asymmetry": 0.75, "isotope": "69Ga", "quadrupole_coupling_size_MHz": 0.49, "highest_NQR_line_MHz": 0.267}, "S1": {"Vzz_1e21_V_per_m2": 10.1, "asymmetry": 0.37, "isotope": "33S", "quadrupole_coupling_size_MHz": 17.0, "highest_NQR_line_MHz": 8.67}, "S2": {"Vzz_1e21_V_per_m2": 10.0, "asymmetry": 0.29, "isotope": "33S", "quadrupole_coupling_size_MHz": 16.8, "highest_NQR_line_MHz": 8.54}, "S3": {"Vzz_1e21_V_per_m2": 10.6, "asymmetry": 0.2, "isotope": "33S", "quadrupole_coupling_size_MHz": 17.8, "highest_NQR_line_MHz": 8.95}}}, "structure": {"cell": {"a": 7.243, "b": 6.963, "c": 8.046, "beta": 106.23}, "sites": [["Ba", "2e", 0.2429, 0.25, 0.4377], ["Ba", "2e", 0.2555, 0.25, 0.9369], ["Cu", "2e", 0.737, 0.25, 0.3087], ["Ga", "2e", 0.7129, 0.25, 0.8024], ["S", "2e", 0.891, 0.25, 0.0917], ["S", "2e", 0.8915, 0.25, 0.6032], ["S", "4f", 0.4933, 0.003, 0.2513]], "relaxed_in": "r²SCAN", "starting_structure": "a guess, made by putting other elements into another crystal's structure, and relaxing or resizing it with learned potentials"}, "ground_state": {"method": "r²SCAN", "program": "dft", "energy_above_hull_meV_per_atom": 7, "magnetic_order": "none"}, "notes_on_the_results": {"notes": ["By Löwdin's projections, Cu's d orbitals hold 9.80 electrons, and dxy + dx²−y² − (dxz + dyz)/2 − dz² is +0.03, with z along the axis of Vzz. These counts move charge from anions to cations, so they compare only between sites with like neighbours, and to about 0.03 electron. A positive imbalance makes Vzz more positive, but uneven p orbitals, which aren't counted, often outweigh it."]}, "run_times": {"this_property": ["r²SCAN single point with electric field gradients (16 atoms, 96 k-points): 12 s on 16 vCPUs (AMD EPYC).", "r²SCAN single point (16 atoms, 96 k-points): 20 s on 16 vCPUs (AMD EPYC).", "Together these used 8.5 vCPU-minutes."]}}